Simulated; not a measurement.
{"series": "P on Si in Si₃Ge", "what_changes": "the dopant's concentration, and with it the shape of its ordered array", "about": "These values are gathered from the members' own records, and the series may have further members that aren't given here. A pair of members is compared in the methods that have both. The methods disagree on it if two put it in opposite orders, each by more than any stated margin, and it's otherwise too close to tell if one is within that margin. Signs are counted likewise. A percentage is null where the mean size is within the margin. Agreement between methods doesn't show that they're right.", "quantities": [{"quantity": "free electrons for each dopant, with holes negative", "methods_and_checks": ["Plane-wave PAW calculations in VASP 6.6.1 (our patched build) of ordered supercells with the undoped lattice, on r²SCAN's structures (with rVV10 in a layered host), with no spin–orbit coupling. Our own script unfolds their bands onto the host's."], "members": [{"member": "0.521% of the Si sites (1.9×10²⁰ cm⁻³)", "note": "It takes the site Si 1c, beside 4 Si. Another site or form lies close, and the other methods might prefer it.", "r²SCAN": 1.0, "TASK": 1.0, "LAK": 1.0}, {"member": "0.694% of the Si sites (2.5×10²⁰ cm⁻³)", "note": "It takes the site Si 1c, beside 4 Si. Another site or form lies close, and the other methods might prefer it.", "r²SCAN": 1.0, "TASK": 1.0, "LAK": 1.0}, {"member": "1.04% of the Si sites (3.8×10²⁰ cm⁻³)", "note": "It takes the site Si 1c, beside 4 Si. Another site or form lies close, and the other methods might prefer it.", "HSE06": 1.0, "r²SCAN": 1.0, "TASK": 1.0, "LAK": 1.0}, {"member": "2.08% of the Si sites (7.5×10²⁰ cm⁻³)", "note": "It takes the site Si 1c, beside 4 Si. Another site or form lies close, and the other methods might prefer it.", "HSE06": 1.0, "r²SCAN": 1.0, "TASK": 1.0, "LAK": 1.0}, {"member": "4.17% of the Si sites (1.5×10²¹ cm⁻³)", "note": "It takes the site Si 1c, beside 4 Si. Another site or form lies close, and the other methods might prefer it.", "HSE06": 1.0, "r²SCAN": 1.0, "TASK": 1.0, "LAK": 1.0}], "agreement": {"margin": 0.15, "all methods": {"on_each_member's_sign": {"agree": 5, "disagree": 0}, "on_each_pair's_order": {"agree": 0, "disagree": 0, "too_close_to_tell": 10}}, "TASK against r²SCAN": {"on_each_member's_sign": {"agree": 5, "disagree": 0}, "on_each_pair's_order": {"agree": 0, "disagree": 0, "too_close_to_tell": 10}, "mean_difference": 0.0, "mean_absolute_difference_as_percent_of_the_mean_size": 0.0, "mean_absolute_difference_in_changes_between_members_as_percent_of_their_mean_size": null}, "LAK against r²SCAN": {"on_each_member's_sign": {"agree": 5, "disagree": 0}, "on_each_pair's_order": {"agree": 0, "disagree": 0, "too_close_to_tell": 10}, "mean_difference": 0.0, "mean_absolute_difference_as_percent_of_the_mean_size": 0.0, "mean_absolute_difference_in_changes_between_members_as_percent_of_their_mean_size": null}, "HSE06 against r²SCAN": {"on_each_member's_sign": {"agree": 3, "disagree": 0}, "on_each_pair's_order": {"agree": 0, "disagree": 0, "too_close_to_tell": 3}, "mean_difference": 0.0, "mean_absolute_difference_as_percent_of_the_mean_size": 0.0, "mean_absolute_difference_in_changes_between_members_as_percent_of_their_mean_size": null}}}, {"quantity": "the change in the gap between the host's band edges, at the undoped lattice, in eV", "methods_and_checks": ["Plane-wave PAW calculations in VASP 6.6.1 (our patched build) of ordered supercells with the undoped lattice, on r²SCAN's structures (with rVV10 in a layered host), with no spin–orbit coupling. Our own script unfolds their bands onto the host's. None of these functionals has the carriers' dynamical screening, which narrows a real doped crystal's gap, and only the hybrid has part of their exchange. The gap's narrowing by carriers missed our check: for Si in β-Ga₂O₃ and Zn in GaAs, HSE06 gave only about 12% of that inferred from measurements, and the meta-GGAs about 5%. For 11 isovalent dopants in tetrahedral hosts and In₂O₃, HSE06's change of gap, with the lattice free, always had the measured sign, and a median error of 0.02 eV, or 18% (15 to 34% in the meta-GGAs). It missed our check on the differences between one host's dopants. The array's shape matters. For 147 dopants in two shapes of cell, scaled to one concentration, r²SCAN's change of gap differed by a median of 0.012 eV (28% of it), and for one in ten by over 0.04 eV, or more than its own size. The edges are the host's own, at Γ and at M, and each is the mean of any states that the dopant splits, at one k-point of the cell. Its own states, a split-off one or another valley may lie further into the gap."], "members": [{"member": "0.521% of the Si sites (1.9×10²⁰ cm⁻³)", "note": "It takes the site Si 1c, beside 4 Si. Another site or form lies close, and the other methods might prefer it.", "r²SCAN": -0.005, "TASK": -0.013, "LAK": -0.006}, {"member": "0.694% of the Si sites (2.5×10²⁰ cm⁻³)", "note": "It takes the site Si 1c, beside 4 Si. Another site or form lies close, and the other methods might prefer it.", "r²SCAN": -0.002, "TASK": -0.011, "LAK": -0.002}, {"member": "1.04% of the Si sites (3.8×10²⁰ cm⁻³)", "note": "It takes the site Si 1c, beside 4 Si. Another site or form lies close, and the other methods might prefer it.", "HSE06": -0.012, "r²SCAN": 0.001, "TASK": -0.011, "LAK": 0.001}, {"member": "2.08% of the Si sites (7.5×10²⁰ cm⁻³)", "note": "It takes the site Si 1c, beside 4 Si. Another site or form lies close, and the other methods might prefer it.", "HSE06": 0.0, "r²SCAN": 0.029, "TASK": 0.012, "LAK": 0.03}, {"member": "4.17% of the Si sites (1.5×10²¹ cm⁻³)", "note": "It takes the site Si 1c, beside 4 Si. Another site or form lies close, and the other methods might prefer it.", "HSE06": 0.015, "r²SCAN": 0.057, "TASK": 0.034, "LAK": 0.058}], "agreement": {"margin": 0.01, "all methods": {"on_each_member's_sign": {"agree": 1, "disagree": 0, "too_close_to_tell": 4}, "on_each_pair's_order": {"agree": 7, "disagree": 0, "too_close_to_tell": 3}}, "TASK against r²SCAN": {"on_each_member's_sign": {"agree": 2, "disagree": 0, "too_close_to_tell": 3}, "on_each_pair's_order": {"agree": 7, "disagree": 0, "too_close_to_tell": 3}, "mean_difference": -0.0138, "mean_absolute_difference_as_percent_of_the_mean_size": 73.4, "mean_absolute_difference_in_changes_between_members_as_percent_of_their_mean_size": 24.5}, "LAK against r²SCAN": {"on_each_member's_sign": {"agree": 2, "disagree": 0, "too_close_to_tell": 3}, "on_each_pair's_order": {"agree": 7, "disagree": 0, "too_close_to_tell": 3}, "mean_difference": 0.0002, "mean_absolute_difference_as_percent_of_the_mean_size": 3.2, "mean_absolute_difference_in_changes_between_members_as_percent_of_their_mean_size": 3.2}, "HSE06 against r²SCAN": {"on_each_member's_sign": {"agree": 1, "disagree": 0, "too_close_to_tell": 2}, "on_each_pair's_order": {"agree": 3, "disagree": 0}, "mean_difference": -0.028, "mean_absolute_difference_as_percent_of_the_mean_size": 96.6, "mean_absolute_difference_in_changes_between_members_as_percent_of_their_mean_size": 51.8}}}, {"quantity": "the Fermi level's depth into the conduction band, in eV", "methods_and_checks": ["Plane-wave PAW calculations in VASP 6.6.1 (our patched build) of ordered supercells with the undoped lattice, on r²SCAN's structures (with rVV10 in a layered host), with no spin–orbit coupling. Our own script unfolds their bands onto the host's. The rise of the absorption edge, or of the Fermi level over the valence edge, missed our check: for 10 donors in oxides and GaN, HSE06's was always above the measured one, by a median of 0.24 eV, or 82%, and the meta-GGAs' by 0.23 to 0.29 eV. It had the right order in 39 of the 41 pairs of one lab's samples that differ by over 0.05 eV. Between two shapes of cell, for 120 donors and acceptors in r²SCAN, the dopant's effect on the Fermi level differed by a median of 0.006 eV (2% of its depth), and for one in ten by over 0.04 eV (9%). Its effect on the mass differed by under 4% of the mass for nine in ten."], "members": [{"member": "0.521% of the Si sites (1.9×10²⁰ cm⁻³)", "note": "It takes the site Si 1c, beside 4 Si. Another site or form lies close, and the other methods might prefer it.", "r²SCAN": 0.224, "TASK": 0.267, "LAK": 0.198}, {"member": "0.694% of the Si sites (2.5×10²⁰ cm⁻³)", "note": "It takes the site Si 1c, beside 4 Si. Another site or form lies close, and the other methods might prefer it.", "r²SCAN": 0.253, "TASK": 0.299, "LAK": 0.225}, {"member": "1.04% of the Si sites (3.8×10²⁰ cm⁻³)", "note": "It takes the site Si 1c, beside 4 Si. Another site or form lies close, and the other methods might prefer it.", "HSE06": 0.3, "r²SCAN": 0.298, "TASK": 0.349, "LAK": 0.266}, {"member": "2.08% of the Si sites (7.5×10²⁰ cm⁻³)", "note": "It takes the site Si 1c, beside 4 Si. Another site or form lies close, and the other methods might prefer it.", "HSE06": 0.367, "r²SCAN": 0.361, "TASK": 0.424, "LAK": 0.315}, {"member": "4.17% of the Si sites (1.5×10²¹ cm⁻³)", "note": "It takes the site Si 1c, beside 4 Si. Another site or form lies close, and the other methods might prefer it.", "HSE06": 0.518, "r²SCAN": 0.503, "TASK": 0.59, "LAK": 0.458}], "agreement": {"margin": 0.03, "all methods": {"on_each_member's_sign": {"agree": 5, "disagree": 0}, "on_each_pair's_order": {"agree": 9, "disagree": 0, "too_close_to_tell": 1}}, "TASK against r²SCAN": {"on_each_member's_sign": {"agree": 5, "disagree": 0}, "on_each_pair's_order": {"agree": 9, "disagree": 0, "too_close_to_tell": 1}, "mean_difference": 0.058, "mean_absolute_difference_as_percent_of_the_mean_size": 17.7, "mean_absolute_difference_in_changes_between_members_as_percent_of_their_mean_size": 15.8}, "LAK against r²SCAN": {"on_each_member's_sign": {"agree": 5, "disagree": 0}, "on_each_pair's_order": {"agree": 9, "disagree": 0, "too_close_to_tell": 1}, "mean_difference": -0.0354, "mean_absolute_difference_as_percent_of_the_mean_size": 10.8, "mean_absolute_difference_in_changes_between_members_as_percent_of_their_mean_size": 8.6}, "HSE06 against r²SCAN": {"on_each_member's_sign": {"agree": 3, "disagree": 0}, "on_each_pair's_order": {"agree": 3, "disagree": 0}, "mean_difference": 0.00767, "mean_absolute_difference_as_percent_of_the_mean_size": 2.0, "mean_absolute_difference_in_changes_between_members_as_percent_of_their_mean_size": 6.3}}}, {"quantity": "the electrons' optical mass, in free electron masses", "methods_and_checks": ["Plane-wave PAW calculations in VASP 6.6.1 (our patched build) of ordered supercells with the undoped lattice, on r²SCAN's structures (with rVV10 in a layered host), with no spin–orbit coupling. Our own script unfolds their bands onto the host's. The masses missed our check against measured plasma energies: for 10 pairs of host and dopant, HSE06's median error was 32%, and the meta-GGAs' 19 to 34%. In HSE06, Mo in In₂O₃ got no mass, and counts as a miss. P in Ge was within 1%, Sn in In₂O₃ about 10% too light, C in GaAs 45% too heavy, and Nb in SrTiO₃ 65% too light. Two labs' masses for Al in ZnO themselves differ by a factor of 1.8. Between two shapes of cell, for 120 donors and acceptors in r²SCAN, the dopant's effect on the Fermi level differed by a median of 0.006 eV (2% of its depth), and for one in ten by over 0.04 eV (9%). Its effect on the mass differed by under 4% of the mass for nine in ten."], "members": [{"member": "0.521% of the Si sites (1.9×10²⁰ cm⁻³)", "note": "It takes the site Si 1c, beside 4 Si. Another site or form lies close, and the other methods might prefer it.", "r²SCAN": 0.45, "TASK": 0.445, "LAK": 0.443}, {"member": "0.694% of the Si sites (2.5×10²⁰ cm⁻³)", "note": "It takes the site Si 1c, beside 4 Si. Another site or form lies close, and the other methods might prefer it.", "r²SCAN": 0.433, "TASK": 0.445, "LAK": 0.448}, {"member": "1.04% of the Si sites (3.8×10²⁰ cm⁻³)", "note": "It takes the site Si 1c, beside 4 Si. Another site or form lies close, and the other methods might prefer it.", "HSE06": 0.415, "r²SCAN": 0.429, "TASK": 0.429, "LAK": 0.435}, {"member": "2.08% of the Si sites (7.5×10²⁰ cm⁻³)", "note": "It takes the site Si 1c, beside 4 Si. Another site or form lies close, and the other methods might prefer it.", "HSE06": 0.437, "r²SCAN": 0.454, "TASK": 0.443, "LAK": 0.468}, {"member": "4.17% of the Si sites (1.5×10²¹ cm⁻³)", "note": "It takes the site Si 1c, beside 4 Si. Another site or form lies close, and the other methods might prefer it.", "HSE06": 0.453, "r²SCAN": 0.476, "TASK": 0.462, "LAK": 0.491}], "agreement": {"margin": 0.04, "all methods": {"on_each_member's_sign": {"agree": 5, "disagree": 0}, "on_each_pair's_order": {"agree": 0, "disagree": 0, "too_close_to_tell": 10}}, "TASK against r²SCAN": {"on_each_member's_sign": {"agree": 5, "disagree": 0}, "on_each_pair's_order": {"agree": 0, "disagree": 0, "too_close_to_tell": 10}, "mean_difference": -0.0036, "mean_absolute_difference_as_percent_of_the_mean_size": 1.9, "mean_absolute_difference_in_changes_between_members_as_percent_of_their_mean_size": null}, "LAK against r²SCAN": {"on_each_member's_sign": {"agree": 5, "disagree": 0}, "on_each_pair's_order": {"agree": 2, "disagree": 0, "too_close_to_tell": 8}, "mean_difference": 0.0086, "mean_absolute_difference_as_percent_of_the_mean_size": 2.5, "mean_absolute_difference_in_changes_between_members_as_percent_of_their_mean_size": null}, "HSE06 against r²SCAN": {"on_each_member's_sign": {"agree": 3, "disagree": 0}, "on_each_pair's_order": {"agree": 0, "disagree": 0, "too_close_to_tell": 3}, "mean_difference": -0.018, "mean_absolute_difference_as_percent_of_the_mean_size": 4.0, "mean_absolute_difference_in_changes_between_members_as_percent_of_their_mean_size": null}}}, {"quantity": "the electrons' optical mass over that of the undoped host's rigid bands with as many, less one, in %", "methods_and_checks": ["Plane-wave PAW calculations in VASP 6.6.1 (our patched build) of ordered supercells with the undoped lattice, on r²SCAN's structures (with rVV10 in a layered host), with no spin–orbit coupling. Our own script unfolds their bands onto the host's. Between two shapes of cell, for 120 donors and acceptors in r²SCAN, the dopant's effect on the Fermi level differed by a median of 0.006 eV (2% of its depth), and for one in ten by over 0.04 eV (9%). Its effect on the mass differed by under 4% of the mass for nine in ten."], "members": [{"member": "0.521% of the Si sites (1.9×10²⁰ cm⁻³)", "note": "It takes the site Si 1c, beside 4 Si. Another site or form lies close, and the other methods might prefer it.", "r²SCAN": 0.0, "TASK": 0.0, "LAK": 0.0}, {"member": "0.694% of the Si sites (2.5×10²⁰ cm⁻³)", "note": "It takes the site Si 1c, beside 4 Si. Another site or form lies close, and the other methods might prefer it.", "r²SCAN": 0.0, "TASK": 0.0, "LAK": 0.0}, {"member": "1.04% of the Si sites (3.8×10²⁰ cm⁻³)", "note": "It takes the site Si 1c, beside 4 Si. Another site or form lies close, and the other methods might prefer it.", "HSE06": -1.0, "r²SCAN": 0.0, "TASK": -1.0, "LAK": -1.0}, {"member": "2.08% of the Si sites (7.5×10²⁰ cm⁻³)", "note": "It takes the site Si 1c, beside 4 Si. Another site or form lies close, and the other methods might prefer it.", "HSE06": 1.0, "r²SCAN": 3.0, "TASK": 3.0, "LAK": 3.0}, {"member": "4.17% of the Si sites (1.5×10²¹ cm⁻³)", "note": "It takes the site Si 1c, beside 4 Si. Another site or form lies close, and the other methods might prefer it.", "HSE06": 2.0, "r²SCAN": 4.0, "TASK": 2.0, "LAK": 4.0}], "agreement": {"margin": 8.0, "all methods": {"on_each_member's_sign": {"agree": 0, "disagree": 0, "too_close_to_tell": 5}, "on_each_pair's_order": {"agree": 0, "disagree": 0, "too_close_to_tell": 10}}, "TASK against r²SCAN": {"on_each_member's_sign": {"agree": 0, "disagree": 0, "too_close_to_tell": 5}, "on_each_pair's_order": {"agree": 0, "disagree": 0, "too_close_to_tell": 10}, "mean_difference": -0.6, "mean_absolute_difference_as_percent_of_the_mean_size": null, "mean_absolute_difference_in_changes_between_members_as_percent_of_their_mean_size": null}, "LAK against r²SCAN": {"on_each_member's_sign": {"agree": 0, "disagree": 0, "too_close_to_tell": 5}, "on_each_pair's_order": {"agree": 0, "disagree": 0, "too_close_to_tell": 10}, "mean_difference": -0.2, "mean_absolute_difference_as_percent_of_the_mean_size": null, "mean_absolute_difference_in_changes_between_members_as_percent_of_their_mean_size": null}, "HSE06 against r²SCAN": {"on_each_member's_sign": {"agree": 0, "disagree": 0, "too_close_to_tell": 3}, "on_each_pair's_order": {"agree": 0, "disagree": 0, "too_close_to_tell": 3}, "mean_difference": -1.67, "mean_absolute_difference_as_percent_of_the_mean_size": null, "mean_absolute_difference_in_changes_between_members_as_percent_of_their_mean_size": null}}}, {"quantity": "the change in the gap once the lattice is free, in eV", "methods_and_checks": ["Plane-wave PAW calculations in VASP 6.6.1 (our patched build) of ordered supercells with the undoped lattice, on r²SCAN's structures (with rVV10 in a layered host), with no spin–orbit coupling. Our own script unfolds their bands onto the host's. None of these functionals has the carriers' dynamical screening, which narrows a real doped crystal's gap, and only the hybrid has part of their exchange. The gap's narrowing by carriers missed our check: for Si in β-Ga₂O₃ and Zn in GaAs, HSE06 gave only about 12% of that inferred from measurements, and the meta-GGAs about 5%. For 11 isovalent dopants in tetrahedral hosts and In₂O₃, HSE06's change of gap, with the lattice free, always had the measured sign, and a median error of 0.02 eV, or 18% (15 to 34% in the meta-GGAs). It missed our check on the differences between one host's dopants. The array's shape matters. For 147 dopants in two shapes of cell, scaled to one concentration, r²SCAN's change of gap differed by a median of 0.012 eV (28% of it), and for one in ten by over 0.04 eV, or more than its own size. The edges are the host's own, at Γ and at M, and each is the mean of any states that the dopant splits, at one k-point of the cell. Its own states, a split-off one or another valley may lie further into the gap. To that is added the undoped host's change of gap, in r²SCAN, under the strain that would free the doped cell."], "members": [{"member": "1.04% of the Si sites (3.8×10²⁰ cm⁻³)", "note": "It takes the site Si 1c, beside 4 Si. Another site or form lies close, and the other methods might prefer it.", "HSE06": -0.021, "r²SCAN": -0.008, "TASK": -0.02, "LAK": -0.008}, {"member": "2.08% of the Si sites (7.5×10²⁰ cm⁻³)", "note": "It takes the site Si 1c, beside 4 Si. Another site or form lies close, and the other methods might prefer it.", "HSE06": -0.011, "r²SCAN": 0.019, "TASK": 0.002, "LAK": 0.019}, {"member": "4.17% of the Si sites (1.5×10²¹ cm⁻³)", "note": "It takes the site Si 1c, beside 4 Si. Another site or form lies close, and the other methods might prefer it.", "HSE06": 0.002, "r²SCAN": 0.044, "TASK": 0.022, "LAK": 0.046}], "agreement": {"margin": 0.01, "all methods": {"on_each_member's_sign": {"agree": 0, "disagree": 1, "too_close_to_tell": 2}, "on_each_pair's_order": {"agree": 2, "disagree": 0, "too_close_to_tell": 1}}, "r²SCAN against HSE06": {"on_each_member's_sign": {"agree": 0, "disagree": 1, "too_close_to_tell": 2}, "on_each_pair's_order": {"agree": 2, "disagree": 0, "too_close_to_tell": 1}, "mean_difference": 0.0283, "mean_absolute_difference_as_percent_of_the_mean_size": 250.0, "mean_absolute_difference_in_changes_between_members_as_percent_of_their_mean_size": 126.1}, "TASK against HSE06": {"on_each_member's_sign": {"agree": 1, "disagree": 0, "too_close_to_tell": 2}, "on_each_pair's_order": {"agree": 2, "disagree": 0, "too_close_to_tell": 1}, "mean_difference": 0.0113, "mean_absolute_difference_as_percent_of_the_mean_size": 100.0, "mean_absolute_difference_in_changes_between_members_as_percent_of_their_mean_size": 82.6}, "LAK against HSE06": {"on_each_member's_sign": {"agree": 0, "disagree": 1, "too_close_to_tell": 2}, "on_each_pair's_order": {"agree": 2, "disagree": 0, "too_close_to_tell": 1}, "mean_difference": 0.029, "mean_absolute_difference_as_percent_of_the_mean_size": 255.9, "mean_absolute_difference_in_changes_between_members_as_percent_of_their_mean_size": 134.8}}}, {"quantity": "the lattice's mean linear strain over the dopants' density, in Å³", "methods_and_checks": ["r²SCAN in VASP 6.6.1 (our patched build): the stress of an ordered supercell, relaxed at the undoped lattice, over the host's stiffness. Against measured lattices, for 17 dopants in Si, Ge, diamond, GaAs, GaSb and two oxides, the median error in the strain over the dopants' density was 0.25 Å³, or 9%, with every sign right, which passed our check. In those oxides, Nb's in SrTiO₃ was 1% too large, and Sn's in In₂O₃ 37% too small. It has no layered host. "], "members": [{"member": "1.04% of the Si sites (3.8×10²⁰ cm⁻³)", "note": "It takes the site Si 1c, beside 4 Si. Another site or form lies close, and the other methods might prefer it.", "r²SCAN": -1.79}, {"member": "2.08% of the Si sites (7.5×10²⁰ cm⁻³)", "note": "It takes the site Si 1c, beside 4 Si. Another site or form lies close, and the other methods might prefer it.", "r²SCAN": -1.8}, {"member": "4.17% of the Si sites (1.5×10²¹ cm⁻³)", "note": "It takes the site Si 1c, beside 4 Si. Another site or form lies close, and the other methods might prefer it.", "r²SCAN": -1.73}]}]}